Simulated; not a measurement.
{"fragment": "CCHCCHO", "formula": "C4H2O", "face": "Ru(10-15)", "about": "Part of a network of reactions for the thermal atomic layer deposition of Ru on itself. The slab was cut from the crystal at rev-vdW-DF2's lattice (a = 2.711, c = 4.276 Å), and is 7.2 Å thick, with its lowest 50% of atoms held. It has narrow (0001) terraces, between steps of both close-packed sorts. In rev-vdW-DF2's tests of this slab with Cl, CO and an adatom, a finer k-mesh than the energies' moved an energy of adsorption by up to 0.01 eV (0.6%), a wider cell (where the site was the same) by 0.01 eV (0.6%), and more held layers by 0.13 eV (7.0%), where the percentages are of those energies' mean size.", "method": "Plane-wave PAW DFT. rev-vdW-DF2 made the structures and vibrations, from starts that learned potentials proposed, and r²SCAN+rVV10, optB88-vdW and RPBE are single points on those structures. optB88-vdW is close kin to rev-vdW-DF2, so their agreement shows little, and RPBE has no dispersion, so it binds large fragments too weakly. A star marks what is adsorbed. Each fragment is alone in its cell on a clean face, where a film that grows is crowded and rough. Energies are electronic, with no zero-point energy unless they say so. The slab is Ru80, with its lowest 40 atoms held, in a cell of 1.35 nm² by 22.5 Å, with a dipole correction. Its k-mesh is 2×2 shifted for structures and 3×3 for energies, which are extrapolated from a Gaussian smearing of 0.2 eV. Each energy had a search for lower electronic states. rev-vdW-DF2's also tested for a magnet, and the other methods have spin only where it found one. Free molecules and solids were relaxed in rev-vdW-DF2 too, in cells and meshes of their own, and each method has one cutoff for them and the slab. Atoms count as bonded within 1.22 times the sum of their covalent radii plus 0.1 Å, and hollows of different stacking aren't told apart. Wavenumbers are with the slab held still, so by the reduced mass the stretch of a bond to one of its atoms is too low, by up to about half where that atom is much the lighter.", "search": "The learned potential PET-MAD relaxed 112 starts, which were made by docking it at random sites. It then tried 96 changes to the lowest. Another learned potential relaxed 144 more starts. DFT relaxed 5 of the proposed structures.", "known_errors": ["Against 9 binding energies of H, O and small molecules on Ru, Rh and Ir, derived from measurements, the mean absolute error was 0.33 eV (29% of the mean size) in rev-vdW-DF2, 0.49 (43%) in r²SCAN+rVV10, 0.33 (29%) in optB88-vdW and 0.29 (25%) in RPBE. In rev-vdW-DF2, all of them were too strong. RPBE's error is mostly that of NH₃ and two alkanes, which it binds too weakly or not at all. In rev-vdW-DF2, 7 differences between them of over 0.2 eV (0.61 on average) were 25% off, and 100% had the right sign. So rev-vdW-DF2 missed our pass mark (0.2 eV and 25%, with differences under 50% off and 85% right in sign). Trends between faces are barely tested. No measured case had a halogen, a precursor or a large ligand, or was on Mo or a compound.", "A random 75 early fragments were searched again, about three times as hard and from another seed. In rev-vdW-DF2 that found a state over 0.1 eV lower (3% of a mean formation energy) in 6 of them, by at most 0.8 eV. The larger ones among them had had about 50 to 65 starts on PET-MAD, where later ones have 112."], "first_starts_that_became_something_else_on_PET-MAD": {"CCHCCO* + H*": 2, "cyclo[C(CHO)CCH]*": 1, "CCCCHO* + H*": 1}, "formation_energy_eV": {"reaction": "4 CH4(g) + H2O(g) → CCHCCHO* + 8 H2(g)", "rev-vdW-DF2": 3.6, "r²SCAN+rVV10": 4.03, "optB88-vdW": 3.71, "RPBE": 5.4, "range": "1.80 eV, 43% of their mean size (0.43 eV without RPBE)", "signs": "agree"}, "in_rev-vdW-DF2": {"bonded": "C to 3 Ru; C to 1 Ru (×2); C to 2 Ru; O to 2 Ru", "bonds_to_the_slab_Å": {"C1–Ru(s)": [1.97, 2.04, 2.31], "C2–Ru(s)": [2.27], "C4–Ru(s)": [2.06, 2.37], "C5–Ru(s)": [2.22], "O7–Ru(s)": [2.06, 2.38]}, "own_bonds_Å": {"C1–C2": 1.42, "C2–H3": 1.1, "C2–C4": 1.45, "C4–C5": 1.43, "C5–H6": 1.1, "C5–O7": 1.34}, "bader_charge_e": -1.21, "bader_charges_e": {"C1": -0.47, "C2": -0.09, "H3": 0.05, "C4": -0.24, "C5": 0.5, "H6": 0.06, "O7": -1.02}, "work_function_eV": {"clean": 4.87, "with_it": 4.73}, "d_band_centre_of_the_bonded_atoms_when_clean_eV": -1.46, "largest_move_of_a_slab_atom_Å": 0.1, "wavenumbers_cm-1": "115 167 236 288 333 357 402 441 488 568 647 813 836 1093 1121 1155 1210 1330 1344 2982 2986", "poses_and_their_eV_above_it_on_the_structures_mesh": [["C to 3 Ru; C to 1 Ru (×2); C to 2 Ru; O to 2 Ru", 0.0], ["C to 3 Ru (×2); C to 1 Ru (×2); O to 2 Ru", 0.06], ["C to 4 Ru; C to 1 Ru (×2); C to 2 Ru; O to 1 Ru", 0.16]], "structure_Å": "C1 0.00 0.00 0.29; C2 -1.12 -0.02 1.15; H3 -1.13 -0.67 2.04; C4 -2.17 0.97 0.94; C5 -3.31 1.03 1.80; H6 -3.38 0.44 2.73; O7 -4.28 1.93 1.63; Ru(s) 0.22 0.82 -1.56; Ru(s) -1.83 -0.80 -0.86; Ru(s) 1.91 -0.40 0.03; Ru(s) -2.17 1.93 -0.87; Ru(s) -4.19 0.32 -0.12; Ru(s) -4.43 3.06 -0.10"}, "run_times": ["a search for a fragment's poses with the learned potential PET-MAD (87 atoms): 1,064 s on 16 vCPUs (AMD EPYC).", "relaxations with a learned potential, and not DFT (87 atoms): 21 s on one shared H100.", "rev-vdW-DF2 relaxation of a slab, 6 runs (80 to 87 atoms): 45 to 270 s each on 16 vCPUs (AMD EPYC, Intel Xeon).", "rev-vdW-DF2 single point on a slab, with a search for lower electronic states, 3 runs (80 to 87 atoms): 29 to 409 s each on 16 vCPUs (AMD EPYC).", "r²SCAN+rVV10 single point on a slab, with a search for lower electronic states, 2 runs (80 to 87 atoms): 156 to 386 s each on 16 vCPUs (AMD EPYC, Intel Xeon).", "optB88-vdW single point on a slab, with a search for lower electronic states, 2 runs (80 to 87 atoms): 54 to 112 s each on 16 vCPUs (AMD EPYC).", "RPBE single point on a slab, with a search for lower electronic states, 2 runs (80 to 87 atoms): 37 to 53 s each on 16 vCPUs (AMD EPYC).", "rev-vdW-DF2 force constants of an adsorbate by finite differences in the DFT code, 2 runs (87 atoms): 471 to 559 s each on 16 vCPUs (AMD EPYC)."]}